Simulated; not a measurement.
{"property": "XPS core-level shifts at a defect", "host": "diamond", "formula": "C", "space_group": "Fd-3m", "defect": "B on a site of C next to S on a site of C", "symbol": "B_C–S_C(-1)", "charge": -1, "series": ["Core-level shifts of S in diamond", "Core-level shifts of B in diamond", "Core-level shifts of the host's atoms around a guest on a site of C next to S on a site of C in diamond"], "method": "Every value is calculated by DFT, and not measured, in the plane-wave PAW program VASP 6.6.1. The cell has 216 sites, on a lattice from r²SCAN in our DFT code, with one mean-value k-point, a cutoff of 410 eV and the PAW files B_GW, C and S_GW. The start is the lowest state of this charge in an earlier search of many sites, shapes and spins, in r²SCAN and HSE06. Its relaxation is in the meta-GGA r²SCAN, as a closed shell. That state's bonds, charges and core levels are used to choose at most three atoms, within 5.5 Å of the defect. On that structure, r²SCAN, the screened hybrid HSE06 and the GGA PBEsol give each one's binding energy as the difference of two total energies (ΔSCF), without and with a whole core hole. Its electron leaves the cell, the valence electrons relax, and the atoms and the other core electrons are held. The hole has no spin, and there is no spin–orbit coupling. Such an energy holds a constant of the PAW file, so only its shift is given, from a reference in the same supercell. Our own code aligns each cell with the perfect one by its far atoms' core levels, and takes out the potential of a charged defect's images, as Kumagai and Oba's point charges (Phys. Rev. B 89, 195205) in the crystal's calculated static permittivity. The warm-ups start from neutral atoms' density, which in a charged cell draws a harmless warning from VASP's mixer (BRMIX).", "definitions": "A positive shift is to a higher binding energy. It's that between two peaks of one sample, with one Fermi level, in the limit of few defects. A defect that moves the Fermi level also moves all the peaks together, which isn't counted. A charged defect's own potential is counted, with no screening by free carriers or by a nearby defect of the other sign. The initial-state part is from the Kohn–Sham core level in the ground state, and the screening part is the rest, which is negative where the electrons screen the hole better than at the reference. The final state is the one that an SCF with a closed shell reached, and there are no satellites, widths or intensities. Few atoms lie beside a dilute defect, so a shift doesn't show that its peak could be seen. A small v is a vacancy.", "lab_check": "This method missed its lab check, whose mark was a mean miss of 25%. On 36 shifts of a host's atom with one or two known bonds changed, r²SCAN's mean miss was 0.63 eV, or 56% of the measured shifts' mean size (59% in HSE06 and 52% in PBEsol). Of the 34 that were measured at 0.3 eV or more, it gave 33 the right sign and 1 almost no shift, but it gave the smaller shift of Si–H in silicon the wrong sign. All are lines of O, C, Si, Ge or As, so no metal's line was checked, and none was measured at a lone defect in a bulk crystal. They are of the same bond at a surface, at an interface or in a film, where its strain, screening and charge differ. Our shift was too large in 13 of the 14 where our defect was charged (mostly O–H), and too small in 15 of the 22 where it was neutral. On 6 shifts between two forms of a guest, mostly in heavily doped or implanted samples, r²SCAN's mean miss was 2.55 eV (89%), with every sign right. Most of that miss is from two shifts in SiO₂ between forms of opposite charge, which it made about 2.5 times too large.", "known_error": "In our tests in r²SCAN, a cell about twice as large moved 35 shifts at 16 charged defects by a mean 0.02 eV (1.5% of their mean size) and at most 0.08, and 12 shifts at 6 neutral ones by a mean 0.04 eV (6%) and at most 0.15, at a deep defect in silicon. A cutoff of 600 eV with harder PAW files for the light elements moved 20 shifts by a mean 0.01 eV (0.7%). Like atoms' core levels in the perfect cells differ by up to 0.04 eV, and mostly by under 0.01, so a shift of under 0.1 eV means little. Searching 61 defects again, with three times the random moves, found a lower state at 7 of their 183 stable charges (4%).", "notes": ["With one k-point, atoms that should be alike beside a deep defect in silicon can differ in their places and shifts, and the most shifted of them is the one given. This host has shown the same error.", "In our tests on a few gas molecules, the frozen core of this PAW file for S made S 2p shifts about 6% larger than all-electron ΔSCF's in PySCF.", "In our test on one pair of gas molecules, the frozen core of this PAW file for B made the B 1s shift 7% larger than all-electron ΔSCF's in PySCF."], "lines": [{"line": "S 2p", "atom": "S1", "which": "the defect's own S", "neighbours_in_r²SCAN": "3 C at 1.73 to 1.75 Å and 1 B at 1.75 Å", "against": "the line of S_C(+2) in the same crystal", "shift_eV": {"r²SCAN": -6.83, "HSE06": -7.09, "PBEsol": -6.58}, "agreement_between_methods": "The three methods agree on the sign. They span 0.51 eV, or 7% of their mean size.", "parts_in_r²SCAN_eV": {"initial_state": -6.66, "screening": -0.17}, "alignment_and_images_included_in_r²SCAN_eV": -1.89, "reference_sites_in_r²SCAN": [{"neighbours": "4 C at 1.70 Å"}]}, {"line": "B 1s", "atom": "B2", "which": "the defect's own B", "neighbours_in_r²SCAN": "3 C at 1.55 to 1.57 Å and 1 S at 1.75 Å", "against": "the line of B_C(-1) in the same crystal", "shift_eV": {"r²SCAN": 0.79, "HSE06": 0.76, "PBEsol": 0.8}, "agreement_between_methods": "The three methods agree on the sign. They span 0.04 eV, or 5% of their mean size.", "parts_in_r²SCAN_eV": {"initial_state": 0.88, "screening": -0.09}, "alignment_and_images_included_in_r²SCAN_eV": 0.13, "reference_sites_in_r²SCAN": [{"neighbours": "4 C at 1.58 Å"}]}, {"line": "C 1s", "atom": "C3", "which": "the C whose bonds the defect changes most, or one of several such, which is on or near a site of its own, 1.5 Å from the nearest part of the defect", "neighbours_in_r²SCAN": "3 C at 1.53 to 1.54 Å and 1 B at 1.55 Å", "against": "the line of C in the perfect crystal", "shift_eV": {"r²SCAN": -1.98, "HSE06": -2.02, "PBEsol": -1.92}, "agreement_between_methods": "The three methods agree on the sign. They span 0.10 eV, or 5% of their mean size.", "parts_in_r²SCAN_eV": {"initial_state": -1.97, "screening": -0.01}, "alignment_and_images_included_in_r²SCAN_eV": -0.5, "reference_sites_in_r²SCAN": [{"neighbours": "4 C at 1.54 Å"}]}], "structure_in_r²SCAN": {"shape": "One S lies on a 4-fold site of C, with 3 C at 1.73 to 1.75 Å and 1 B at 1.75 Å. One B lies on a 4-fold site of C, with 3 C at 1.55 to 1.57 Å and 1 S at 1.75 Å. Those two atoms are 1.75 Å apart.", "largest_force_eV_per_Å": 0.03, "triplet_above_the_closed_shell_at_this_structure_and_k_point_eV": 0.84, "nearest_and_most_shifted_atoms": {"columns": "atom, x, y and z (Å from the defect's middle), and initial-state shift (eV; B 1s, C 1s and S 2p) from its own site in the perfect crystal, or for one of the defect's own atoms from its reference", "rows": ["S1 -0.473 0.473 -0.567 -6.66", "B2 0.473 -0.473 0.567 +0.88", "C3 1.329 -1.329 -0.395 -1.97", "C4 -0.525 -1.322 1.431 -1.80", "C5 1.323 0.525 1.431 -1.80", "C6 -1.615 -0.599 -1.295 -1.75", "C7 0.599 1.615 -1.295 -1.75", "C8 -1.437 1.437 0.528 -0.31", "C9 1.337 0.545 -2.145 -0.73", "C10 -0.544 -1.336 -2.146 -0.73", "C11 2.196 -2.195 0.513 -0.87", "C12 -2.336 0.436 -2.152 -0.66", "C13 -0.436 2.337 -2.152 -0.67", "C14 0.384 -2.188 2.311 -0.74", "C15 2.189 -0.384 2.311 -0.74", "C16 0.390 -2.196 -1.256 -0.84", "C17 -1.413 -2.214 0.536 -0.87", "C18 1.387 2.376 -0.360 -1.01", "C19 -2.376 -1.387 -0.359 -1.01"]}, "references": {"B_C(-1)": "One B lies on a 4-fold site of C, with 4 C at 1.58 Å.", "S_C(+2)": "One S lies on a 4-fold site of C, with 4 C at 1.70 Å."}, "primitive_cell_Å": ["0.0000 1.7799 -1.7799", "-1.7799 -1.7799 0.0000", "0.0000 1.7799 1.7799"], "supercell_matrix": [[-3, 0, 3], [-3, 0, -3], [-3, -6, -3]], "nearest_image_Å": 10.7}, "run_times": ["r²SCAN relaxation in VASP, with core levels and a triplet's single point, 3 runs (216 atoms): 262 to 302 s each on 16 vCPUs (AMD EPYC, Intel Xeon).", "r²SCAN relaxation of the perfect cell in VASP, with core levels and Bader charges (216 atoms): 156 s on 16 vCPUs (AMD EPYC).", "r²SCAN single point in VASP, and its Bader charges in critic2 (216 atoms): 141 s on 16 vCPUs (AMD EPYC).", "r²SCAN single points without a core hole and with each, in VASP, from a semilocal warm-up, 4 runs (216 atoms): 139 to 290 s each on 16 vCPUs (AMD EPYC, Intel Xeon).", "HSE06 single point without a core hole, in VASP, from a semilocal warm-up, 4 runs (216 atoms): 299 to 520 s each on 16 vCPUs (AMD EPYC, Intel Xeon).", "HSE06 single point with a core hole, in VASP, from a semilocal warm-up, 6 runs (216 atoms): 225 to 430 s each on 16 vCPUs (AMD EPYC, Intel Xeon).", "PBEsol single points without a core hole and with each, in VASP, from a semilocal warm-up, 4 runs (216 atoms): 114 to 212 s each on 16 vCPUs (AMD EPYC).", "PBEsol single point without a core hole, in VASP, from a semilocal warm-up (216 atoms): 80 s on 16 vCPUs (AMD EPYC)."]}